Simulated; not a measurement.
{"formula": "Mg2C3", "space_group": "Pnnm", "property": "point defect", "of": {"defect": "N on C's site", "site": ["C", "4g", 0.207, 0.8827, 0]}, "method": {"name": "HSE06 supercell at one k-point, with the atoms held where r²SCAN left them after a search in PBEsol, and corrected for its size", "program": "VASP 6.6.1, with our DFT code for the band gap and the permittivities, and pydefect 0.10.1 for the correction", "known_error": "Twenty donors' levels were 0.13 eV from measured ones on average, but the eight deeper than 0.1 eV were 0.3 off and the worst 1.2."}, "notes": ["Charges from +1 to −1 were calculated, in a supercell of 80 atoms whose images lie 10.5 Å apart. There, at one mean-value k-point, away from Γ, VASP relaxed eleven defect structures with PBEsol, and then, with r²SCAN, the best at each charge that the defect held. A relaxation stops, often at its first step in the second functional, once it is predicted to gain under 4 meV more in the first or 8 meV in the second, and that gain is counted. One that runs out of steps may have up to 50 meV left. The size correction (after Kumagai and Oba) uses a static permittivity of 6.7 to 14.2 by axis. Of two sites it is on the one that is lowest at a charge of +1, by 2.05 eV in PBEsol. Its other charges were started only there, and on another site its levels may differ.", "Only the nearest neighbours are listed, so longer bonds may be left out.", "The remaining notes are on the crystal's structure and ground state.", "The gap in r²SCAN is typically 20 to 30% too narrow, by our tests."], "caution": "Some of these results are doubtful; see the notes after them.", "structure": {"cell": {"a": 5.264, "b": 6.401, "c": 3.718}, "sites": [["Mg", "4g", 0.3917, 0.2089, 0], ["C", "2a", 0, 0, 0], ["C", "4g", 0.207, 0.8827, 0]], "relaxed_in": "r²SCAN", "starting_structure": "a calculated one from the Materials Project"}, "values": {"host_band_gap_eV": 2.42, "stable_charges": null, "transition_levels": [{"charges": "+1/-1", "above_valence_band_eV": null, "below_conduction_band_eV": null}]}, "ground_state": {"method": "r²SCAN", "program": "our DFT code", "energy_above_hull_meV_per_atom": 59, "magnetic_order": "none"}, "notes_on_the_results": {"notes": ["VASP then ran HSE06 on four of the defect's structures and on the perfect cell, with the atoms held. Those are the states that were stable in r²SCAN or might become so, and the hybrid hasn't tested any other charge. The valence-band top is the perfect cell's highest level, moved by r²SCAN's step from its k-point to the true top, and the gap of 2.4 eV is HSE06's by our DFT code.", "As the Fermi level rises through the gap, the defect's charge seems to go from +1 to −1. (+1/−1) isn't settled: at a charge of 0, the study in r²SCAN, with self-interaction taken out, traps its electron, and the hybrid binds it less than that study does, and by under 0.6 eV if at all, on a structure from that study. Whatever that state's energy, the charges +1 and −1 cross 2.10 eV above the valence-band top and 0.32 eV below the conduction-band bottom, so the donor level is at least that deep. The charge of −1 may not be stable at all, since the state at a charge of 0 may lie lower.", "Counting from the valence-band top, the study from r²SCAN's energies, in the same gap, has (+1/0) at 1.76 eV. That study's energy at a charge of 0 isn't plain r²SCAN's, whose self-interaction tends to spread a carrier. The trapped electron's energy is taken from its orbital, as calculated in the same structure without that carrier. Not all of that study's levels are settled.", "At a charge of +1, it has 1 C at 1.28 Å, where C had 1 C at 1.32 Å. At a charge of −1, it has 1 C at 1.42 Å, where C had 1 C at 1.32 Å, and lies 0.3 Å off the site.", "With self-interaction taken out, the study in r²SCAN traps an electron 0.66 eV from the conduction-band bottom, at a charge of 0. Methods can differ by half an eV or more on such a carrier, even on one structure.", "These further numbers aren't settled. A state at a charge of 0 isn't counted, since a carrier is bound less than in r²SCAN with its self-interaction taken out. If it is counted, then by HSE06's own states, at +1, 0 and −1, the metastable (+1/0) lies 0.18 eV below the conduction-band bottom.", "No starting structure put a second electron into the first one's distortion, so a state with two may lie lower than any here, which would deepen its level or add one.", "HSE06 often makes so wide a gap too narrow, by a few tenths of an eV or, in the widest, by over 2 eV, so levels may lie further from one edge or both than is given, and one just inside the true gap may be missed."]}, "run_times": {"this_property": ["Our DFT code, r²SCAN single point (10 atoms, 72 k-points): 3 s on 4 vCPUs (AMD EPYC 9R45).", "Our DFT code, HSE06 single point with band energies (10 atoms, 90 k-points, bands at 3 k-points): 19 s on 16 vCPUs (AMD EPYC).", "Our DFT code, r²SCAN single point with band energies (10 atoms, 192 k-points, bands at 4 k-points): 8 s on 4 vCPUs (Intel Xeon Platinum 8259CL).", "Our DFT code, r²SCAN DFPT Γ-point phonons, permittivity and Born charges with their ground state (10 atoms, 120 k-points, further k-points of its own for the field's response): 36 s on 4 vCPUs (AMD EPYC).", "pydefect, finite-size charge corrections, 16 runs: 2 to 3 s each on 4 vCPUs, summing to 33 s.", "Its runs, timed or not, include those on the perfect crystal, and the semilocal search for the defect's structures."]}}